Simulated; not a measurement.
{"material": "amorphous SiO₂/largely crystalline HfO₂ with an oxide layer of 75% C and 25% Ag", "family": "dipole layers between amorphous silica and largely crystalline hafnia", "design": {"dopant": "C", "codopant": "Ag", "share": 25}, "added_cations_1e14_per_cm2": {"Ag": 1.81, "C": 5.44}, "method": "Learned potentials made this structure. NEP89 quenched the two films, and PET-MAD relaxed them, and then, with every mass set to 25 u, melted the middle of the stack at 5000 K, held it at 3200 K for 4.5 ps, cooled it to 1400 K in 9 ps and then to 100 K, and relaxed it. r²SCAN at 500 eV (PAW, Γ point, dipole correction) then relaxed it for up to 12 steps, towards 0.12 eV/Å. Atoms tagged 0 stayed where the potentials put them, and those tagged 2 moved as one body. The undoped stacks' and crystalline oxides' values were calculated beforehand in the DFT code, with the same PAW files. A threshold shift is the vacuum step of a blank, which is the same stack with a layer of HfO₂, less this stack's. In trials with C alone, no chain of bonds joined the silica to the hafnia in 12 of 16 cells. The shift of such a cell is that of two separate faces with the oxide between them, and not of a bonded gate stack. About half of the carbon was free CO₂.", "check_against_measurements": "This method missed its check: for six elements, differences between mean shifts were 0.32 V off, where 0.25 was allowed and predicting no change gives 0.44. That supports a large change's direction, and not its size. The other quantities are unchecked. No measured shift was compared for Ag. No measured shift was compared for C.", "limits": "There is no silicon channel, gate metal or fixed charge, and the layer was put at the interface by hand. The potentials have no explicit long-range electrostatics. PET-MAD's energies favour large dipoles more than r²SCAN's do, so it probably exaggerates differences between layers. The slab's free faces can set its gap. The melt's height is fixed by an assumed volume for each oxide, which the added thickness mostly repeats.", "note": "This is one small glass. Its step scatters from glass to glass by 0.6 to 1.2 V, depending on the layer, so only the mean of many is a prediction. A state's shares are as the DFT code divides it among the atoms, and another division would give other shares.", "zero_of_the_shifts": "The blank only adds HfO₂ to HfO₂, which should shift nothing, yet its vacuum step lies 0.26 ± 0.05 V from that of the stack with no layer, for an unknown cause. So the zero of these shifts is unsure by about that much, and those from the blank were mostly more negative than the measured ones.", "threshold_shift_of_all_cells_V": {"mean": -0.97, "standard_error": 0.121, "cells": 117, "mean_from_the_stack_with_no_layer": -0.696}, "r2SCAN": {"vacuum_step_hafnia_less_silica_eV": 0.282, "slab_gap_eV": 3.076, "highest_filled_state_shares": {"Si": 0.0, "O": 0.67, "Hf": 0.04, "Ag": 0.29, "C": 0.0}, "lowest_empty_state_shares": {"Si": 0.14, "O": 0.57, "Hf": 0.01, "Ag": 0.23, "C": 0.04}, "threshold_shift_V": -2.303, "largest_force_left_eV_per_angstrom": 1.291, "dopants": {"Ag": {"effective_coordination_number": 3.9, "oxygen_bond_angstrom": 2.402, "share_of_its_oxygens_on_Si": 0.11, "share_of_its_oxygens_on_Hf": 0.33}, "C": {"effective_coordination_number": 2.3, "oxygen_bond_angstrom": 1.204, "share_of_its_oxygens_on_Si": 0.0, "share_of_its_oxygens_on_Hf": 0.36}}, "Si_O_Si_bridges": 48, "oxygens_on_one_Si": 0, "O_O_bonds": 0}, "structure_from_the_learned_potentials": {"cell_angstrom": [10.5, 10.5, 30.0], "elements": "Si O O Si O O Si O O O O O O O O O O O Si Si O Si O O O O Si Si O O Si O O Si Si O Si O Si Si O O O O Si Si O O O O O O O Si Si O O O Si Si Si O O Si O O O Si O O O Si O Hf Hf O Hf O O O Hf O O Hf O O O O O O Hf Hf Hf O O O O Hf O Hf Hf O O Hf Hf O O Hf O Hf Hf O Hf O Hf O Hf O O O O O Hf O O Hf O O O Hf O O O O O O O O O O O Hf O Hf O Ag Ag O O O O O C O O C C C O O O O C O C", "tags": "110110010111001001101111011001000100010100000111100100100011011010001010111222122112212221121211222211121221122221121111221122121121211221221112111111111111111111111", "positions_angstrom": [[4.367, 9.807, 11.541], [3.401, 6.825, 9.754], [6.627, 9.704, 5.47], [9.729, 0.958, 11.064], [7.381, 6.514, 12.092], [6.718, 4.893, 7.664], [4.509, 2.993, 8.377], [5.902, 2.88, 9.196], [7.6, 8.615, 7.762], [8.576, 6.005, 15.606], [4.926, 5.797, 11.553], [7.093, 9.663, 10.071], [5.556, 5.339, 5.327], [1.045, 4.351, 5.988], [4.392, 9.87, 9.933], [8.348, 3.036, 8.327], [1.243, 9.675, 5.601], [7.224, 4.768, 10.268], [0.825, 6.362, 11.11], [0.204, 8.68, 6.378], [4.002, 8.279, 11.942], [7.333, 10.005, 11.623], [3.249, 0.394, 12.05], [0.843, 7.746, 10.219], [4.457, 6.346, 7.447], [8.225, 0.901, 11.756], [3.65, 6.812, 11.347], [7.862, 9.688, 6.547], [9.864, 2.401, 6.29], [0.698, 4.864, 10.396], [4.021, 10.445, 8.487], [7.293, 3.114, 5.879], [2.915, 6.08, 5.354], [0.776, 3.272, 9.947], [3.371, 5.82, 8.509], [4.822, 3.277, 6.798], [7.117, 3.914, 8.908], [9.777, 10.163, 10.059], [1.555, 5.878, 6.243], [6.404, 6.028, 10.897], [3.652, 4.265, 8.927], [3.831, 10.454, 5.366], [1.917, 5.953, 7.825], [3.85, 1.557, 8.576], [6.113, 4.17, 6.325], [1.916, 0.848, 11.236], [6.228, 7.18, 9.732], [10.042, 6.656, 12.098], [5.824, 10.19, 12.214], [1.891, 1.73, 6.219], [5.171, 9.845, 7.505], [1.977, 2.391, 10.675], [8.015, 0.734, 7.036], [0.844, 2.901, 6.724], [8.667, 7.411, 11.692], [9.223, 9.119, 5.869], [2.683, 10.059, 7.651], [0.941, 3.118, 8.337], [0.543, 9.211, 9.553], [7.38, 8.266, 9.303], [2.395, 0.167, 6.164], [2.225, 6.317, 11.968], [8.296, 8.881, 12.325], [8.362, 2.306, 6.857], [1.748, 10.228, 10.039], [4.749, 7.971, 5.448], [0.517, 7.113, 5.986], [4.431, 6.442, 5.832], [8.683, 7.596, 10.053], [0.293, 8.938, 7.985], [9.926, 2.444, 10.427], [5.069, 9.499, 5.906], [8.027, 1.718, 19.739], [6.371, 2.201, 20.5], [1.124, 9.083, 20.484], [3.748, 9.11, 22.854], [4.866, 7.361, 23.142], [6.23, 0.358, 24.615], [10.482, 9.222, 18.905], [3.747, 5.615, 22.854], [4.863, 0.36, 23.14], [8.538, 2.052, 15.678], [3.73, 3.723, 14.286], [7.529, 9.104, 24.243], [3.748, 2.112, 22.852], [10.293, 7.194, 21.084], [8.998, 5.607, 22.854], [6.275, 2.104, 22.656], [8.673, 0.354, 24.665], [5.063, 9.181, 19.092], [9.15, 5.638, 20.262], [2.28, 9.108, 24.247], [1.529, 5.594, 20.572], [3.424, 3.862, 24.666], [2.538, 8.982, 18.819], [5.614, 4.53, 18.43], [8.673, 3.853, 24.664], [4.863, 3.863, 23.14], [8.678, 7.356, 24.671], [7.526, 2.104, 24.241], [1.713, 2.026, 17.245], [7.823, 9.567, 19.381], [1.061, 7.148, 15.264], [2.278, 2.111, 24.242], [9.262, 0.341, 19.003], [0.982, 3.861, 24.616], [9.0, 9.104, 22.853], [3.746, 0.272, 19.121], [2.816, 3.62, 17.248], [10.117, 7.356, 23.146], [10.113, 3.856, 23.141], [1.029, 9.099, 22.663], [7.528, 5.605, 24.243], [10.295, 0.389, 20.964], [6.471, 8.952, 20.52], [3.43, 7.363, 24.673], [1.102, 2.098, 20.546], [7.558, 6.994, 20.462], [5.039, 3.868, 20.967], [5.449, 0.351, 21.002], [6.276, 9.102, 22.659], [6.236, 7.356, 24.616], [3.72, 3.656, 19.041], [3.207, 5.655, 19.207], [6.232, 3.859, 24.614], [2.278, 5.611, 24.246], [2.375, 0.23, 20.69], [1.025, 2.104, 22.658], [7.593, 4.299, 20.396], [6.095, 5.574, 20.401], [6.276, 5.606, 22.658], [2.374, 7.455, 20.835], [1.026, 5.605, 22.66], [10.303, 3.999, 21.061], [2.365, 3.764, 20.68], [3.424, 0.362, 24.665], [8.997, 2.103, 22.85], [5.271, 9.254, 15.344], [0.986, 7.355, 24.621], [0.982, 0.36, 24.616], [0.204, 1.923, 18.689], [3.78, 7.565, 19.366], [5.033, 7.343, 21.008], [10.114, 0.355, 23.141], [6.032, 3.836, 14.04], [7.757, 2.17, 13.665], [1.118, 9.453, 16.961], [5.438, 5.653, 16.472], [8.303, 5.728, 17.887], [0.839, 4.954, 14.546], [2.958, 0.502, 17.182], [0.242, 1.723, 15.817], [5.522, 5.627, 17.67], [9.331, 0.368, 16.889], [2.568, 1.993, 19.138], [5.353, 10.39, 15.139], [9.504, 1.401, 16.108], [8.438, 5.868, 16.741], [5.442, 1.026, 14.909], [5.581, 6.692, 18.475], [5.042, 1.968, 18.996], [0.505, 0.76, 12.078], [4.877, 3.782, 14.186], [0.241, 5.616, 19.094], [0.956, 6.046, 14.902]]}, "structure_after_r2SCAN": {"cell_angstrom": [10.5, 10.5, 30.0], "elements": "Si O O Si O O Si O O O O O O O O O O O Si Si O Si O O O O Si Si O O Si O O Si Si O Si O Si Si O O O O Si Si O O O O O O O Si Si O O O Si Si Si O O Si O O O Si O O O Si O Hf Hf O Hf O O O Hf O O Hf O O O O O O Hf Hf Hf O O O O Hf O Hf Hf O O Hf Hf O O Hf O Hf Hf O Hf O Hf O Hf O O O O O Hf O O Hf O O O Hf O O O O O O O O O O O Hf O Hf O Ag Ag O O O O O C O O C C C O O O O C O C", "tags": "110110010111001001101111011001000100010100000111100100100011011010001010111222122112212221121211222211121221122221121111221122121121211221221112111111111111111111111", "positions_angstrom": [[4.396, 9.825, 11.539], [3.4, 6.836, 9.738], [6.627, 9.704, 5.47], [9.739, 0.958, 11.087], [7.387, 6.503, 12.088], [6.718, 4.893, 7.664], [4.509, 2.993, 8.377], [5.902, 2.882, 9.186], [7.6, 8.615, 7.762], [9.474, 4.753, 15.1], [4.927, 5.817, 11.513], [7.132, 9.676, 10.082], [5.556, 5.339, 5.327], [1.045, 4.351, 5.988], [4.418, 9.878, 9.923], [8.348, 3.036, 8.327], [1.243, 9.675, 5.601], [7.23, 4.788, 10.242], [0.834, 6.36, 11.112], [0.204, 8.68, 6.378], [4.002, 8.298, 11.923], [7.372, 10.018, 11.646], [3.281, 0.417, 12.026], [0.851, 7.745, 10.214], [4.457, 6.346, 7.447], [8.259, 0.89, 11.778], [3.654, 6.833, 11.335], [7.862, 9.688, 6.547], [9.864, 2.401, 6.29], [0.718, 4.861, 10.389], [4.021, 10.445, 8.487], [7.293, 3.114, 5.879], [2.915, 6.08, 5.354], [0.787, 3.264, 9.957], [3.371, 5.82, 8.509], [4.822, 3.277, 6.798], [7.117, 3.914, 8.908], [9.802, 10.172, 10.052], [1.555, 5.878, 6.243], [6.412, 6.043, 10.886], [3.652, 4.265, 8.927], [3.831, 10.454, 5.366], [1.917, 5.953, 7.825], [3.85, 1.557, 8.576], [6.113, 4.17, 6.325], [1.934, 0.847, 11.229], [6.241, 7.198, 9.723], [10.052, 6.642, 12.087], [5.85, 10.173, 12.209], [1.891, 1.73, 6.219], [5.171, 9.845, 7.505], [2.001, 2.389, 10.654], [8.015, 0.734, 7.036], [0.844, 2.901, 6.724], [8.678, 7.404, 11.701], [9.223, 9.119, 5.869], [2.683, 10.059, 7.651], [0.941, 3.118, 8.337], [0.556, 9.214, 9.56], [7.398, 8.282, 9.316], [2.395, 0.167, 6.164], [2.236, 6.322, 11.954], [8.317, 8.866, 12.329], [8.362, 2.306, 6.857], [1.778, 10.216, 10.03], [4.749, 7.971, 5.448], [0.517, 7.113, 5.986], [4.431, 6.442, 5.832], [8.694, 7.592, 10.055], [0.293, 8.938, 7.985], [9.942, 2.44, 10.426], [5.069, 9.499, 5.906], [8.347, -0.295, 18.946], [6.692, 0.26, 19.619], [1.446, 7.157, 19.591], [4.05, 7.145, 21.956], [5.167, 5.397, 22.245], [6.532, -1.606, 23.717], [10.841, 7.305, 17.952], [4.048, 3.65, 21.957], [5.165, -1.604, 22.242], [8.936, 0.668, 15.166], [3.825, 3.843, 13.628], [7.831, 7.139, 23.346], [4.05, 0.148, 21.955], [10.607, 5.222, 20.176], [9.3, 3.643, 21.957], [6.576, 0.14, 21.759], [8.975, -1.61, 23.768], [5.417, 7.185, 18.214], [9.461, 3.666, 19.401], [2.582, 7.144, 23.35], [1.848, 3.645, 19.682], [3.726, 1.897, 23.769], [2.9, 7.09, 17.992], [5.945, 2.557, 17.517], [8.975, 1.888, 23.767], [5.165, 1.898, 22.243], [8.98, 5.391, 23.774], [7.827, 0.139, 23.343], [2.062, 0.033, 16.38], [8.18, 7.541, 18.492], [2.19, 4.799, 15.89], [2.579, 0.146, 23.345], [9.562, -1.627, 18.094], [1.283, 1.896, 23.719], [9.302, 7.139, 21.956], [4.133, -1.674, 18.34], [3.163, 1.654, 16.361], [10.419, 5.391, 22.248], [10.415, 1.891, 22.244], [1.33, 7.134, 21.766], [7.83, 3.64, 23.346], [10.62, -1.594, 20.062], [6.812, 6.954, 19.628], [3.731, 5.398, 23.776], [1.424, 0.136, 19.659], [7.848, 5.023, 19.615], [5.324, 1.912, 20.07], [5.695, -1.593, 20.073], [6.578, 7.137, 21.762], [6.538, 5.391, 23.719], [4.039, 1.695, 18.162], [3.524, 3.689, 18.315], [6.533, 1.894, 23.717], [2.579, 3.646, 23.349], [2.707, -1.711, 19.862], [1.326, 0.14, 21.761], [7.884, 2.332, 19.489], [6.387, 3.607, 19.539], [6.577, 3.641, 21.761], [2.687, 5.507, 19.925], [1.328, 3.64, 21.763], [10.606, 2.032, 20.163], [2.668, 1.808, 19.788], [3.726, -1.603, 23.767], [9.299, 0.138, 21.953], [6.317, 9.012, 15.652], [1.288, 5.39, 23.724], [1.284, -1.604, 23.718], [0.541, -0.061, 17.817], [4.091, 5.606, 18.46], [5.329, 5.376, 20.102], [10.416, -1.61, 22.244], [5.906, 3.251, 12.748], [7.658, 2.147, 14.095], [1.586, 7.466, 16.043], [6.248, 3.647, 15.571], [8.648, 4.034, 17.15], [1.216, 2.971, 14.803], [3.316, -1.444, 16.301], [0.499, -0.192, 15.018], [6.012, 3.643, 16.772], [9.375, -1.322, 16.027], [2.915, 0.021, 18.262], [6.061, 10.105, 15.37], [9.751, -0.258, 15.383], [9.071, 4.403, 16.126], [5.795, 0.706, 15.059], [5.899, 4.719, 17.533], [5.396, 0.034, 18.084], [0.535, 0.75, 12.064], [4.878, 3.548, 13.237], [0.548, 3.636, 18.203], [1.711, 3.871, 15.363]]}, "run_times": ["melt and quench of 2 cells with the learned potential PET-MAD, 64 runs (165 atoms): 2,186 to 5,695 s each on 4 vCPUs (AMD EPYC, Intel Xeon).", "r²SCAN relaxation, 126 runs (165 atoms): 220 to 1,682 s each on 16 vCPUs (AMD EPYC, Intel Xeon).", "HSE06 single point, 4 runs (165 atoms): 579 to 944 s each on 16 vCPUs (AMD EPYC, Intel Xeon)."]}